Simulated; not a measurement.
{"formula": "BiAsO4", "space_group": "P2_1/c", "property": "point defect", "of": {"defect": "interstitial O"}, "method": {"name": "HSE06 supercell at one k-point, with the atoms held where r²SCAN left them after a search in PBEsol, and corrected for its size", "program": "VASP 6.6.1, with our DFT code for the band gap and the permittivities, and pydefect 0.10.1 for the correction"}, "notes": ["Charges from +2 to −2 were calculated, in a supercell of 72 atoms whose images lie 9.9 Å apart. There, at one mean-value k-point, away from Γ, VASP relaxed 17 defect structures with PBEsol, and then, with r²SCAN, the best at each charge that the defect held. A relaxation stops, often at its first step in the second functional, once it is predicted to gain under 4 meV more in the first or 8 meV in the second, and that gain is counted. One that runs out of steps may have up to 50 meV left. The size correction (after Kumagai and Oba) uses a static permittivity of 23 to 73 by axis.", "Only its likeliest places were calculated, so a lower one may have been missed. Only the nearest neighbours are listed, so longer bonds may be left out.", "In such a compound of Bi, HSE06's gap may be too wide as well as too narrow, and the levels' depths err with it.", "The remaining notes are on the crystal's structure and ground state.", "With spin–orbit coupling a gap in r²SCAN is usually too narrow, so it needn't be nearer the real one than the gap without."], "caution": "Some of these results are doubtful; see the notes after them.", "values": {"host_band_gap_eV": 4.82, "stable_charges": [2, 0, -2], "transition_levels": [{"charges": "+2/0", "above_valence_band_eV": 1.12, "below_conduction_band_eV": 3.7}, {"charges": "0/-2", "above_valence_band_eV": 2.2, "below_conduction_band_eV": 2.61}]}, "structure": {"cell": {"a": 6.744, "b": 7.206, "c": 8.301, "beta": 126.66}, "sites": [["Bi", "4e", 0.1971, 0.1323, 0.2824], ["As", "4e", 0.3137, 0.6636, 0.202], ["O", "4e", 0.1347, 0.6433, 0.6124], ["O", "4e", 0.1629, 0.5035, 0.2372], ["O", "4e", 0.3599, 0.6018, 0.0267], ["O", "4e", 0.3878, 0.2076, 0.1084]], "relaxed_in": "r²SCAN", "starting_structure": "a measured one from the Crystallography Open Database"}, "ground_state": {"method": "r²SCAN", "program": "our DFT code", "energy_above_hull_meV_per_atom": 0, "magnetic_order": "none"}, "notes_on_the_results": {"notes": ["VASP then ran HSE06 on five of the defect's structures and on the perfect cell, with the atoms held. Those are the states that were stable in r²SCAN or might become so, and the hybrid hasn't tested any other charge. The valence-band top is the perfect cell's highest level, moved by r²SCAN's step from its k-point to the true top, and the gap of 4.8 eV is HSE06's by our DFT code. These values leave out spin–orbit coupling, which narrows the ground state's gap by 0.48 eV.", "As the Fermi level rises through the gap, the defect's charge goes from +2 to 0, then −2. (+2/0) lies 1.12 eV above the valence-band top and 3.70 eV below the conduction-band bottom. It takes more than one electron at once (negative U), and there the charge +1 lies 0.16 eV higher. (0/−2) lies 2.20 eV above the valence-band top and 2.61 eV below the conduction-band bottom. It takes more than one electron at once (negative U), and there the charge −1 lies 0.50 eV higher.", "Counting from the valence-band top, the study from r²SCAN's energies, in the same gap, has (+2/0) at 1.05 eV; (0/−2) at 2.10 eV.", "At a charge of −2, it has 1 As at 1.72 Å and 1 Bi at 2.22 Å, and one O atom has moved 0.9 Å away from it. At a charge of 0, it has 1 O at 1.47 Å and 1 As at 1.75 Å. At a charge of +2, it has 2 O at 1.45 to 1.49 Å.", "At a charge of +2, HSE06 leaves a force of 1.5 eV/Å, net of any in the perfect cell, on an atom, so that state might gain up to some tenths of an eV by relaxing.", "Another form of this crystal is 1 meV per atom lower, so this one may be unstable to a distortion that this supercell can't hold.", "The remaining notes are on the crystal's structure and ground state.", "Without spin–orbit coupling, a wide gap in r²SCAN of an oxide of Bi is typically within about 10% of the measured edge of absorption."], "on_the_method": {"known_error": "This sort of defect wasn't checked systematically, but donors' levels deeper than 0.1 eV were 0.3 eV from measured ones on average, and anion vacancies' 0.5 eV."}}, "run_times": {"this_property": ["Our DFT code, r²SCAN single point (24 atoms, 36 k-points): 14 s on 4 vCPUs (AMD EPYC).", "Our DFT code, HSE06 single point with band energies (24 atoms, 20 k-points, bands at 5 k-points): 2.2 min on 16 vCPUs (AMD EPYC).", "Our DFT code, r²SCAN single point with band energies (24 atoms, 60 k-points, bands at 4 k-points): 23 s on 4 vCPUs (AMD EPYC).", "Our DFT code, r²SCAN DFPT Γ-point phonons, permittivity and Born charges with their ground state (24 atoms, 36 k-points, further k-points of its own for the field's response): 76 s on 16 vCPUs (AMD EPYC).", "pydefect, finite-size charge corrections, 20 runs: 2 to 3 s each on 4 vCPUs, summing to 51 s.", "Its runs, timed or not, include those on the perfect crystal, and the semilocal search for the defect's structures."]}}